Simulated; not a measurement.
{"formula": "Fe0.5Ti0.5Pt3", "space_group": "Pm-3m", "property": "random alloy", "of": {"alloy": "Fe1-xTixPt3", "x": 0.5}, "method": {"name": "r²SCAN on a special quasirandom cell of 64 atoms, at 0 K and without the entropy of mixing", "program": "The DFT code, and icet 4.0 for the arrangement", "known_error": "We have no test on such alloys, and in our tests on eight alloys of two metals, the mixing energy missed the measured or fitted one by 17 meV per atom on average, and by 48 in Cu–Au."}, "notes": ["In our tests on metals, r²SCAN made strong magnets' moments 14% too large on average, and gave moments to many that have no magnetic order, which can also shift a mixing energy.", "The distances are means over each shared site's 12 nearest atoms.", "r²SCAN puts the magnetic metals Cr, Fe and Co too low in energy beside many of their compounds, so one that has been made can seem unstable, most of all where that element is among its competing phases. In our tests, the formation energies of CoSb, Co₂P, Zr₂Co, HfCo₂, FeGe, FeSi and Cr₃Si lay about 0.1 to 0.2 eV per atom above measured ones, but those of Pt's alloys with Cr or Fe (CrPt₃, FePt, FePt₃ and Fe₃Pt) lay about as far below."], "caution": "Some of these results are doubtful; see the notes after them.", "values": {"mixing_energy_meV_per_atom": -19.6, "interaction_parameter_eV_per_shared_site": -0.314, "formation_energy_eV_per_atom": -0.627, "net_spin_moment_μB_per_atom": 0.0, "mean_sizes_of_spin_moments_in_atomic_spheres_μB": {"Fe": 3.63}, "density_g_per_cm3": 17.81, "volume_Å3_per_atom": 14.85, "volume_above_vegards_law_percent": -0.1, "mean_nearest_neighbour_distances_Å": {"Fe–Pt": 2.76, "Ti–Pt": 2.76}}, "structure": {"cell": {"a": 3.902}, "sites": [[{"Fe": 0.5, "Ti": 0.5}, "1a", 0, 0, 0], ["Pt", "3c", 0, 0.5, 0.5]], "relaxed_in": "r²SCAN", "starting_structure": "one between the relaxed FePt3 and TiPt3, both begun in the structure of FePt3, which is a measured one from the Crystallography Open Database"}, "ground_state": {"method": "r²SCAN", "program": "dft", "energy_above_hull_meV_per_atom": 0}, "notes_on_the_results": {"notes": ["Among measured and predicted phases the hull is of TiFePt6 (P4/mmm), and lies 22 meV per atom below the end members in this structure, from which the mixing energy is taken.", "The mixing energy takes the end members on the cell's own k-points, and would be −19.5 meV per atom with them on their usual meshes. In our tests on small cells of metals, the k-points left errors of up to 4 meV per atom in the mixing energy.", "The cell's spins were started in the antiferromagnetic order that was found for FePt3. No other start was tried, so a lower state may exist, and a real alloy's spins may be disordered. The mixing energy is taken from each end member's own lowest state, which for TiPt3 has no moments.", "The structure is the supercell's average, in FePt3's symmetry, and the atoms lie up to 0.01 Å from its sites. A learned potential took the relaxation's first steps, and DFT finished it.", "The formation energy is relative to ferromagnetic bcc Fe, ω-Ti (lower in r²SCAN than its usual form) and fcc Pt.", "Another structure of this formula, one from Alexandria in space group P4/mmm, lies 2 meV per atom below the crystal, which counts as a tie, and has nearly the same volume."]}, "run_times": {"this_property": ["r²SCAN single point, 9 runs: from 4 s (4 atoms, 686 k-points, light settings) to 11 s (8 atoms, 432 k-points, spin-polarised, light settings) on 4 vCPUs, summing to 79 s.", "r²SCAN single point, 3 runs (spin-polarised): from 13 s (16 atoms, 256 k-points, light settings) to 81 s (16 atoms, 864 k-points) on 16 vCPUs, summing to 2.0 min.", "r²SCAN relaxation (4 atoms, 686 k-points, spin-polarised, 5 steps): 7 s on 4 vCPUs (AMD EPYC).", "r²SCAN relaxation, 3 runs (spin-polarised, 5 steps): from 15 s (4 atoms, 3,456 k-points) to 44 s (8 atoms, 300 k-points) on 16 vCPUs, summing to 90 s.", "r²SCAN single point (4 atoms, 686 k-points, spin-polarised, light settings): 10 s on 4 vCPUs (AMD EPYC).", "r²SCAN single point with band energies (8 atoms, 1,728 k-points, bands at 175 k-points, spin-polarised): 30 s on 16 vCPUs (AMD EPYC).", "r²SCAN single point with density of states (8 atoms, 144 k-points, 1,152-point k-mesh for the density of states, spin-polarised): 19 s on 4 vCPUs (AMD EPYC).", "r²SCAN+SOC single point with density of states (8 atoms, 144 k-points, 1,152-point k-mesh for the density of states): 2.0 min on 16 vCPUs (Intel Xeon).", "The learned potential PET-MAD, first guess at the structure, which DFT may not use (4 atoms): 9 s on 4 vCPUs (AMD EPYC).", "r²SCAN single point, 11 runs: from 4 s (4 atoms, 686 k-points, light settings) to 29 s (8 atoms, 1,000 k-points, spin-polarised) on 4 vCPUs (AMD EPYC), summing to 1.7 min.", "r²SCAN single point (64 atoms, 5×5×5 k-mesh, spin-polarised): 11 min on 16 vCPUs (AMD EPYC).", "r²SCAN relaxation, 2 runs (4 atoms, 4 steps): 7 s (686 k-points) and 12 s (3,456 k-points) on 4 vCPUs (AMD EPYC).", "r²SCAN relaxation (64 atoms, 48 k-points, spin-polarised, 4 steps): 9.1 min on 16 vCPUs (AMD EPYC).", "r²SCAN single point with band energies (4 atoms, 686 k-points, bands at 140 k-points): 7 s on 4 vCPUs (AMD EPYC).", "The learned potential PET-OMat, relaxations of the shaken end members, with the choice of their supercell (64 atoms): 28 s on 4 vCPUs (AMD EPYC).", "icet and the learned potential PET-OMat, search for a special quasirandom structure, and its relaxation to start DFT from (64 atoms): 28 s on 4 vCPUs (AMD EPYC).", "Together these used 7.2 vCPU-hours.", "Of these, the runs added for a random alloy's supercell (methods run: r²SCAN, a learned potential) used 6.6 vCPU-hours.", "A calculation may also rest on runs that weren't added for it.", "Its runs, timed or not, include those on its pure end members."]}}